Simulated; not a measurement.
{"formula": "LaPtCuGa2", "space_group": "P4/nmm", "property": "relaxed structure and formation energy", "method": {"name": "r²SCAN", "program": "dft", "known_error": "On alloys and other crystals with few anions or none in our tests, it missed measured formation enthalpies by 0.05 eV per atom and volumes by 1.5% on average. Its competing phases and elements may have used any of our builds. Put on one zero, their energies agreed within 0.13 meV per atom in nine of ten, but about one magnetic run in fifty ended in another state."}, "notes": ["A learned potential took the relaxation's first steps, and DFT finished it. No distortion of lower symmetry was looked for, except any that an order of spins or orbitals brings, so the crystal may be unstable against one.", "The values with spin–orbit coupling rest on a further run, with no atom moved. All the others leave it out.", "The hull is built from a list of measured and predicted phases of these elements, in the same method. Most of those were relaxed by a learned potential and then loosely by DFT, which in a few left the potential's cell as it was.", "In our tests the cohesive energies of 22 transition metals missed by 0.4 eV per atom on average, and a compound carries its elements' errors in proportion.", "The states at the Fermi level are averaged over about 0.1 eV.", "A label such as Ga1 counts that element's sites, in the structure's order.", "The formation energy is relative to double hcp La, fcc Pt, fcc Cu and α-Ga.", "Our list of phases has no other structure of this formula, so none was compared."], "structure": {"origin_choice": 2, "cell": {"a": 4.216, "c": 10.48}, "sites": [["La", "2c", 0.25, 0.25, 0.257], ["Pt", "2a", 0.75, 0.25, 0], ["Cu", "2c", 0.25, 0.25, 0.6278], ["Ga", "2b", 0.75, 0.25, 0.5], ["Ga", "2c", 0.25, 0.25, 0.8628]], "relaxed_in": "r²SCAN", "before_relaxation": {"source": "a calculated one from the Open Quantum Materials Database", "space_group": "P4/nmm", "origin_choice": 2, "cell": {"a": 4.289, "c": 10.35}, "sites": [["La", "2c", 0.25, 0.25, 0.2539], ["Pt", "2a", 0.75, 0.25, 0], ["Cu", "2c", 0.25, 0.25, 0.6261], ["Ga", "2b", 0.75, 0.25, 0.5], ["Ga", "2c", 0.25, 0.25, 0.8626]]}}, "values": {"formation_energy_eV_per_atom": -0.754, "energy_above_hull_meV_per_atom": 56, "cohesive_energy_eV_per_atom": 4.59, "band_gap_eV": 0.0, "states_at_fermi_level_per_eV_per_atom": 0.54, "unenhanced_sommerfeld_coefficient_mJ_per_K2_per_mol_of_atoms": 1.27, "density_g_per_cm3": 9.57, "volume_Å3_per_atom": 18.63, "magnetic_order": "none", "formation_energy_with_spin_orbit_eV_per_atom": -0.746, "band_gap_with_spin_orbit_eV": 0.0, "states_at_fermi_level_with_spin_orbit_per_eV_per_atom": 0.54, "dimensions_of_bonding": 3, "is_polar": false, "nearest_neighbours_Å": {"Cu–Ga": 2.46, "Pt–Ga": 2.55, "La–Cu": 3.22}, "neighbours": {"La": "4 Cu at 3.22 Å, 8 Ga (4 at 3.23 and 4 at 3.31 Å) and 4 Pt at 3.42 Å", "Pt": "4 Ga at 2.55 Å, 4 Pt at 2.98 Å and 4 La at 3.42 Å [distorted cuboctahedron]", "Cu": "5 Ga (1 at 2.46 and 4 at 2.50 Å) and 4 La at 3.22 Å", "Ga1": "4 Cu at 2.50 Å, 4 Ga at 2.98 Å and 4 La at 3.31 Å [distorted cuboctahedron]", "Ga2": "1 Cu at 2.46 Å, 4 Pt at 2.55 Å and 4 La at 3.23 Å"}, "lowest_mixture_of_other_formulas": [{"formula": "LaPtGa2", "space_group": "Cmcm", "share_of_atoms": 0.8, "formation_energy_eV_per_atom": -1.013, "structure_is_by_analogy": true}, {"formula": "Cu", "share_of_atoms": 0.2}], "energy_above_that_mixture_meV_per_atom": 56}, "notes_on_the_results": {"notes": ["No lower state came from starting with parallel or opposed spins. The first, coarse run had moments, which died in the relaxation."]}, "run_times": {"relaxation_and_ground_state": ["The learned potential PET-MAD, first guess at the structure, which DFT may not use (10 atoms): 12 s on 4 vCPUs (AMD EPYC).", "r²SCAN single point, 8 runs (10 atoms): from 12 s (216 k-points, light settings) to 49 s (196 k-points, spin-polarised, light settings) on 4 vCPUs, summing to 3.9 min.", "r²SCAN single point, 4 runs (20 atoms, spin-polarised, light settings): from 13 s (98 k-points) to 21 s (108 k-points) on 16 vCPUs (AMD EPYC), summing to 62 s.", "r²SCAN relaxation, 2 runs (10 atoms, 196 k-points, spin-polarised): 26 s (10 steps) and 61 s (9 steps) on 16 vCPUs (Intel Xeon).", "r²SCAN single point with band energies (10 atoms, 256 k-points, bands at 126 k-points): 16 s on 16 vCPUs (Intel Xeon).", "r²SCAN single point with density of states (10 atoms, 147 k-points, 1,176-point k-mesh for the density of states): 21 s on 4 vCPUs (AMD EPYC).", "r²SCAN+SOC single point with density of states (10 atoms, 147 k-points, 1,176-point k-mesh for the density of states): 37 s on 16 vCPUs (AMD EPYC).", "Together these used 72 vCPU-minutes."]}}